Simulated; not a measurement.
{"formula": "Zn5Ga8Al", "space_group": "I-4", "property": "optical response and colour of a metal", "method": {"name": "r²SCAN", "program": "dft", "known_error": "In our tests on 21 metals, its reflectance near 633 nm missed the measured one by 4 percentage points in the median, but by 19 to 28 in copper, TiN and AuAl₂, and in an earlier test by 38 in VN."}, "notes": ["The spectrum is that of independent particles, without local fields or spin–orbit coupling. The free electrons' damping isn't calculated, but taken as 0.1 eV. The transitions between bands are smeared by 0.1 eV, and their lifetimes, which would smooth peaks and dips, are left out.", "A reflectance is a flat surface's at normal incidence, and the colour is that of its mirror reflection in daylight. They and ε are means over polarisations. The film is free-standing and has that mean ε, and the sunlight is AM1.5G. The sphere is far smaller than the wavelength, and a value for a range is a mean over photon energy.", "The lowest plasmon is taken as the first energy at which ε₁ rises through zero with an ε₂ under 2, or under 5 if that zero is sharp. The strongest peak of energy loss can lie far higher. Over 8 eV ε₁ often grazes zero, so the plasmon can be many eV wide, and another zero could have counted. Its energy hasn't been tested against measurement."], "caution": "The crystal's structure or ground state is in some doubt; see the notes after the results.", "structure": {"cell": {"a": 8.369, "c": 6.905}, "sites": [["Zn", "2a", 0, 0, 0], ["Zn", "8g", 0.1532, 0.1043, 0.6072], ["Ga", "8g", 0.0526, 0.3326, 0.906], ["Ga", "8g", 0.1653, 0.1836, 0.2396], ["Al", "2c", 0, 0.5, 0.25]], "relaxed_in": "r²SCAN", "starting_structure": "a calculated one from the Alexandria database"}, "values": {"unscreened_plasma_energy_of_free_electrons_eV": 5.18, "least_unscreened_plasma_energy_over_polarisations_eV": 5.05, "polarisation_of_plasmon_and_onset": "none, as they are those of the mean ε", "lowest_plasmon_eV": 13.6, "interband_onset_eV": null, "reflectance_percent": {"450 nm": 83, "550 nm": 82, "633 nm": 81, "650 nm": 81}, "permittivity_at_633_nm": {"ε1": -40, "ε2": 43}, "interband_ε2": {"0.5 eV": 146, "0.75 eV": 117, "1 eV": 112, "1.25 eV": 97, "1.5 eV": 78, "2 eV": 41, "3 eV": 13, "5 eV": 2.4}, "plasmonic_quality_−ε1/ε2_at_633_nm": 0.92, "colour_CIELAB": {"L*": 92, "a*": 0, "b*": -1, "C*": 1}, "sunlight_absorbed_by_an_opaque_piece_percent": 20, "daylight_through_a_10_nm_film_percent": 8, "width_of_hyperbolic_range_eV": 0.0, "absorption_of_a_small_sphere_in_water_um2_per_um3": {"400 to 700 nm": 4.9, "700 to 1350 nm": 1.5}, "mean_interband_ε2_from_800_to_2500_nm": 107}, "ground_state": {"method": "r²SCAN", "program": "dft", "energy_above_hull_meV_per_atom": 89, "magnetic_order": "none"}, "notes_on_the_results": {"notes": ["The free electrons' plasma energy is 5.18 eV (5.1 across c and 5.4 along c). With the transitions between bands, the lowest plasmon lies at 13.60 eV, where the mean ε₁ rises through zero and ε₂, with the free electrons' part, is 0.29.", "The mean ε₂ of the transitions between bands is already over 1 at 0.3 eV, the lowest energy that is looked at, so no onset is given. A clear window, in which it stays under 1 just above the plasmon, is looked for only where the plasmon lies under 5 eV.", "The absorption of a small sphere of it in water has no strong, clear peak between 0.5 and 5 eV, but rises to 47 μm² per μm³ by 5 eV. The sphere's plasmon needs ε₁ near −3.5 and a small ε₂.", "From 0.73 eV to 0.82 eV, ε₁ is negative for one polarisation and positive for another. But to count as hyperbolic it has to be larger in size than ε₂ in both, and no such range is 0.05 eV wide. Within that stretch it comes nearest at 0.76 eV, where ε is −11 + 125i across c and 1.8 + 118i along c.", "The remaining notes are on the crystal's structure and ground state.", "The crystal's relaxation moved far from the starting structure."]}, "run_times": {"this_property": ["r²SCAN single point with independent-particle optics (14 atoms, 256 k-points, 158 bands, k·p interpolation between the k-points): 4.1 min on 4 vCPUs (Intel Xeon)."]}}